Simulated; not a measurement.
{"formula": "Cd3ZnO4", "space_group": "P-43m", "property": "refractive index and optical absorption", "method": {"name": "r²SCAN by independent particles, moved to HSE06's gap, without excitons, local fields, phonons or spin–orbit coupling", "program": "dft", "known_error": "In our tests on 54 crystals with direct gaps over 1.2 eV, it missed the refractive index measured below the gap by 3% on average, while Abbe numbers were about a quarter too high, and absorption near the edge was often only half the measured."}, "notes": ["The onsets share the error of HSE06's gap. In our tests on 31 oxides and halides of Zn, Cd, Ga, In, Ge, Sn or Sb, HSE06's gap was nearly always narrower than the measured one, by 0.55 eV on average.", "The remaining notes are on the crystal's structure and ground state.", "The gap of an oxide of Zn, Cd, In or tetravalent Sn in r²SCAN is often half the real one."], "caution": "Some of these results are doubtful; see the notes after them.", "structure": {"cell": {"a": 4.935}, "sites": [["Cd", "3c", 0, 0.5, 0.5], ["Zn", "1a", 0, 0, 0], ["O", "4e", 0.2317, 0.2317, 0.2317]], "relaxed_in": "r²SCAN", "starting_structure": "a calculated one from the Alexandria database"}, "values": {"refractive_index_at_long_wavelengths": 2.31, "electronic_permittivity": 5.34, "refractive_index_at_589_nm": 2.16, "abbe_number": null, "onset_of_direct_absorption_at_1_per_μm_eV": 1.21, "onset_above_band_gap_eV": 0.0, "onset_of_direct_absorption_at_10_per_μm_eV": 1.62, "direct_absorption_at_589_nm_per_μm": 13, "efficiency_of_an_ideal_solar_cell_0.5_μm_thick_by_direct_absorption_percent": 33.1}, "ground_state": {"method": "r²SCAN", "program": "dft", "energy_above_hull_meV_per_atom": 85, "magnetic_order": "none"}, "notes_on_the_results": {"notes": ["Every transition is moved up by 1.01 eV, which makes the least direct gap 1.21 eV, as in HSE06. That is also its band gap.", "The transition across r²SCAN's least direct gap, at Γ, is allowed: its Kane energy 2|p|²/m is 4.10 eV, as a mean over polarisations. That is summed over the 3 transitions within about 0.03 eV of the lowest.", "Up to 8 eV, the mean ε₂, smoothed, has peaks of 2.9 at 1.6 eV and 1.9 at 5.9 eV.", "Light of 589 nm lies above the direct gap, so the index there is the real part of a complex one, which we haven't tested and which can change fast with the wavelength. The index doesn't rise from 656 nm to 486, where it is 2.25 and 2.04, so it has no Abbe number.", "Sunlight (AM1.5G) offers 39.3 mA/cm² above the band gap of 1.21 eV, of which a film 500 nm thick on a mirror, with no reflection at its front, absorbs 39.1. With only the radiative loss of a perfect absorber with that gap, a film's efficiency would be 33.1%. That is as uncertain as the absorption near the edge.", "The shift exceeds the gap that it corrects, so the strength of the absorption near the edge is uncertain.", "The remaining notes are on the crystal's structure and ground state.", "Another structure of this formula, one from Alexandria in space group Pmn2_1, lies 22 meV per atom below the crystal."]}, "run_times": {"this_property": ["HSE06 single point (8 atoms, 128 k-points): 11 s on 16 vCPUs (AMD EPYC).", "r²SCAN single point with independent-particle optics, 2 runs (8 atoms, 256 k-points): 9 s (1 k-point for the optics, 10 empty bands) and 84 s (26 empty bands) on 4 vCPUs (AMD EPYC).", "Together these used 9.1 vCPU-minutes."]}}